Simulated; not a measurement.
{"title": "HF breaking the Si–O back bond of (*O)₃Si(OH), with a second HF as the proton's relay, on amorphous SiO₂ with 1.4 free OH per nm², at site 1", "sort": "cleavage of a back bond", "process": "chemical etching, by neutral molecules or atoms in a vacuum, with no ions, light or solvent", "equation": "(*O)₃Si(OH) + HF(g) + HF(g) → (*O)₂SiF(OH) + *OH + HF(g)", "notation": "A star marks an atom that is bound to the rest of the solid, a dot a dangling bond, and (g) one molecule or atom in the gas.", "surface": "amorphous SiO₂ with 1.4 free OH per nm². The values are those of this slab's site 1 alone, and a glass's other sites can differ widely, even with the same formula.", "molecules": ["HF, hydrogen fluoride"], "series": [{"series": "A molecule breaks one of a surface atom's bonds (the etchant: HF; the surface: amorphous SiO₂ with 1.4 free OH per nm²; the site: 1; the bond: to *O (a back bond); the atom's end groups: (OH); the atom's bonds to the solid: 3)", "what_changes": "the proton's relay", "here": "HF"}, {"series": "A molecule breaks one of a surface atom's bonds (the etchant: HF; the proton's relay: HF; the surface: amorphous SiO₂ with 1.4 free OH per nm²; the site: 1; the bond: to *O (a back bond); the atom's bonds to the solid: 3)", "what_changes": "the atom's end groups", "here": "(OH)"}, {"series": "A molecule breaks one of a surface atom's bonds (the etchant: HF; the proton's relay: HF; the atom's end groups: (OH); the atom's bonds to the solid: 3; the kind of bond: one to the solid)", "what_changes": "the surface and its site, and where an atom has unlike bonds the one that breaks", "here": "amorphous SiO₂ with 1.4 free OH per nm²; site 1; (*O)₃Si(OH); bond to *O (a back bond)"}], "method": {"slab": "The slab was cut from a glass that the learned potential PET-MAD-S 1.6 quenched from the melt, and that r²SCAN+rVV10 relaxed to zero stress. Its lower part is held, and the cut bonds there are capped with H or OH. That potential chose which silanols to condense, and annealed the top, and r²SCAN+rVV10 then chose among several forms. For this record DFT relaxed all but the 34 held atoms of the slab's 95 (Si₂₉H₈O₅₈), in a periodic cell of 12.05 by 12.04 Å at 91° (1.45 nm²) that is 27.5 Å high. The cell's sides and the held atoms' places were set beforehand, with our DFT code, another plane-wave PAW code.", "dft": "Plane-wave PAW DFT in VASP 6.6.1, with a cutoff of 500 eV, the Γ point alone, Gaussian smearing of 0.01 eV and a dipole correction. Each gas is one molecule in a box, at the same cutoff. The PAW datasets are VASP's F_GW_new, H_GW, O_GW_new and Si, whose projectors are applied in real space on slabs. Structures were converged on r²SCAN+rVV10's own forces, to 0.03 eV/Å unless a doubt says otherwise, by our optimiser, in which a learned potential only chooses the next point. Each energy is then a single point from a fresh start, with its total moment held at a whole number. Where a closed shell on a slab had orbitals that polarise easily, or a narrow gap, a start with opposed moments was tried too, and a triplet if that won, if the gap was narrow or, in r²SCAN+rVV10, if one atom had filled and empty levels close together. A molecule with a small gap was tried at other total moments. Other methods began from r²SCAN+rVV10's moments, and on a slab kept an open shell's total. The lowest state is given, and that search can miss a lower one. The values in HSE06-D3(BJ), rev-vdW-DF2 and RPBE are such single points on r²SCAN+rVV10's structures, and not those methods' own minima or saddles. RPBE has no dispersion term, so can put a state that dispersion binds, as it does a large adsorbed molecule, far too high. Short launches in RPBE start each run, seed its spins, and print the charges of r²SCAN+rVV10's orbitals, which they then hold still. Their energies and forces, of which VASP can warn, aren't used. HSE06's exact exchange is on VASP's coarser grid (PRECFOCK = Fast), which by an estimate puts about 1% of such cases off by 0.02 to 0.05 eV, or over 10% of a small value.", "search": "Paths were searched with the potential PET-MAD (PET-MAD-S 1.6, learned from r²SCAN without spin), with D3(BJ) added. From 3 choices of reacting atoms it relaxed 179 poses with the bonds half made, tried to climb from 26 of them to saddles, and drove the bonds from 16 other starts, and found 38 paths, repeats included. 5 of the lowest paths were then tried in DFT. The record gives one that runs downhill from the gas if there is one, and otherwise the lowest, preferring those without side reactions. Each saddle has a negative curvature in DFT, and was followed down on both sides. A lower path, or another reaction altogether, may exist. Any barrier between the gas and the path's start wasn't searched for in DFT. Beside those counts, a second search from 40 new starts, with another learned potential, offered DFT two further paths. The lowest product was also sought by a second search, from new starts. Adsorbed forms were then sought again, by 236 relaxations on PET-MAD, this time also keeping those in which a proton passes to a base. DFT relaxed none of the new forms. DFT also relaxed an adsorbed form that an earlier search had met on this surface, for this step or another. That gave the adsorbed complex.", "clusters": "A value “on a cluster” is the slab's in HSE06-D3(BJ), plus the named method's less HSE06-D3(BJ)'s on H12F2O8Si3, which is cut from each structure around the reacting atoms, with H on its 9 cut bonds. A gas is its own cluster. Those runs are PySCF's, all-electron and scalar-relativistic (X2C), with density fitting and no counterpoise correction. The functionals are in x2c-TZVPPall with added diffuse functions, and the VV10 and rVV10 terms are evaluated on densities that were converged without them. Whatever the cluster leaves out, such as most of a molecule's binding by dispersion, stays the hybrid's. As a test of the cut, the change from r²SCAN+rVV10 to HSE06-D3(BJ) in the barrier differs by 0.00 eV between cluster and slab, or 0% of that value. In six steps of deposition, ωB97M-V's values on a cluster lay a mean 0.07 eV (6%) from its values on the whole slab in our DFT code, mostly binding more, and 0.19 eV (25%) for one adsorption.", "zero_point_terms": "They are harmonic, from the vibrations of 11 atoms at and around the reacting bonds, with all the others held. DFT's are from central differences of 0.03 Å, which soften the turning of an X–H, so that a free H₂'s or HF's reads up to about 200i cm⁻¹. "}, "known_errors": ["Where 17 saddles from the same search were set against experiments, mostly for small molecules on silicon and metals, r²SCAN+rVV10's energy from the gas was off by 0.38 eV on average (70% of their mean size), and too low in 16. Against seven measured activation energies of eliminations from silanes, halodisilanes and germanes in the gas, r²SCAN+rVV10 with zero-point terms was off by 0.18 eV on average (8%), and missed our mark on the changes between like reactions (0.28 eV off, or about 100% of their mean size). On those molecules ωB97M-V (7%) and CCSD(T) (5%) met our marks. The highest step of one atom's removal didn't predict the measured activation energies of eight whole etches of Si and SiO₂, and missed our mark. Three of those, all by halogens or their atoms, had a stage for which no path to a stable product was found, and the other five were off by 0.8 eV on average (about 80%). These checks, and any counts of repeated searches, are from calculations in our DFT code, another code. The quickest 26 of 28 steps that were searched afresh in both codes had the same sort of outcome, though in one a search found only a part of the path. Their r²SCAN+rVV10 barriers and other energies differed by a mean 0.018 eV (under 2%), and by at most 0.05 eV but for two reaction energies (0.13 and 0.28 eV), whose searches probably found different products. The other 2 weren't compared.", "In a random 44 steps with a whole barrier, a harder search from another seed moved that by a mean 0.04 eV (3%), and lowered no highest saddle by over 0.05 eV, but in two it found only a barrier 0.3 or 0.5 eV (5 or 48%) higher. Of eight with a partial or stray path, it lowered one by 1.05 eV (75% of those barriers' mean). Of 11 with no barrier, it gave a saddle in one. ", "Energies are electronic ones, extrapolated to no smearing, with no zero-point, thermal or entropy terms and no spin–orbit coupling. They hold for this slab and coverage, and the slab's size wasn't varied for this case.", "A lower adsorbed form may still lie nearby. "], "doubts": ["This is one patch of 1.5 nm² of one glass, whose sites differ from each other and from other patches'. It has strained small rings, and hollows about 5 Å deep. Its two silanols are a vicinal pair, with no hydrogen bond. One top Si is strongly flattened, and may be unusually reactive.", "Some of these results are doubtful; see the notes after them."], "reacting_bonds": {"mechanism_searched": "The reacting Si atom gains F, and the O atom from which it parts gains H. The proton goes by way of a second HF, which takes it and gives up one of its own.", "site_and_mechanism": "by a relay", "bonds_to_form": ["Si79–F96", "F98–H97", "O80–H99"], "bonds_to_break": ["F96–H97", "F98–H99", "Si79–O80"]}, "outcome": "One saddle was found on the path.", "values": [{"quantity": "barrier", "definition": "The energy of the saddle less that of the adsorbed complex. The path itself starts 0.56 eV above the latter, and no barrier between those two was calculated.", "eV": {"r²SCAN+rVV10": 1.04, "HSE06-D3(BJ)": 1.05, "rev-vdW-DF2": 0.99, "RPBE": 0.91, "ωB97M-V on a cluster": 1.17}, "agreement": "The slab's 3 methods with dispersion span 0.06 eV, or 6% of r²SCAN+rVV10's value.", "zero_point_term_to_add_eV": {"r²SCAN+rVV10": -0.06}}, {"quantity": "saddle's energy from the gas", "definition": "The energy of the saddle less that of the reactants apart. It's negative where the saddle lies below the gas's level.", "eV": {"r²SCAN+rVV10": -0.42, "HSE06-D3(BJ)": -0.22, "rev-vdW-DF2": -0.32, "RPBE": 0.25, "ωB97M-V on a cluster": -0.18}, "agreement": "The slab's 3 methods with dispersion agree on the sign, and span 0.20 eV, or 48% of r²SCAN+rVV10's value. RPBE, without dispersion, has the opposite sign to r²SCAN+rVV10.", "zero_point_term_to_add_eV": {"r²SCAN+rVV10": 0.09}}, {"quantity": "reverse barrier", "definition": "The energy of the saddle less that of the path's end.", "eV": {"r²SCAN+rVV10": 2.19, "HSE06-D3(BJ)": 2.25, "rev-vdW-DF2": 1.89, "RPBE": 1.85, "ωB97M-V on a cluster": 2.28}, "agreement": "The slab's 3 methods with dispersion span 0.36 eV, or 16% of r²SCAN+rVV10's value.", "zero_point_term_to_add_eV": {"r²SCAN+rVV10": -0.12}}, {"quantity": "adsorption energy", "definition": "The energy of the adsorbed complex less that of the reactants apart. It's negative where the gas binds, before it reacts. Only places near the reacting sites were searched.", "eV": {"r²SCAN+rVV10": -1.46, "HSE06-D3(BJ)": -1.27, "rev-vdW-DF2": -1.31, "RPBE": -0.66, "ωB97M-V on a cluster": -1.35}, "agreement": "The slab's 3 methods with dispersion agree on the sign, and span 0.19 eV, or 13% of r²SCAN+rVV10's value. RPBE, without dispersion, has the same sign as r²SCAN+rVV10.", "zero_point_term_to_add_eV": {"r²SCAN+rVV10": 0.14}}, {"quantity": "reaction energy", "definition": "The energy of the products apart less that of the reactants apart. It's negative where the step releases energy. The surface after was relaxed from this path's end, and may not be in its lowest form.", "eV": {"r²SCAN+rVV10": -2.1, "HSE06-D3(BJ)": -2.01, "rev-vdW-DF2": -1.74, "RPBE": -1.4, "ωB97M-V on a cluster": -2.01}, "agreement": "The slab's 3 methods with dispersion agree on the sign, and span 0.36 eV, or 17% of r²SCAN+rVV10's value. RPBE, without dispersion, has the same sign as r²SCAN+rVV10.", "zero_point_term_to_add_eV": {"r²SCAN+rVV10": 0.12}}, {"quantity": "reaction energy before anything leaves", "definition": "The energy of the path's end less that of the reactants apart.", "eV": {"r²SCAN+rVV10": -2.62, "HSE06-D3(BJ)": -2.47, "rev-vdW-DF2": -2.21, "RPBE": -1.6, "ωB97M-V on a cluster": -2.46}, "agreement": "The slab's 3 methods with dispersion agree on the sign, and span 0.41 eV, or 16% of r²SCAN+rVV10's value. RPBE, without dispersion, has the same sign as r²SCAN+rVV10.", "zero_point_term_to_add_eV": {"r²SCAN+rVV10": 0.21}}, {"quantity": "desorption energy of what leaves", "definition": "The energy of the products apart less that of the path's end. It includes the surface's relaxation afterwards, and no barrier to it was searched for.", "eV": {"r²SCAN+rVV10": 0.52, "HSE06-D3(BJ)": 0.46, "rev-vdW-DF2": 0.46, "RPBE": 0.2, "ωB97M-V on a cluster": 0.45}, "agreement": "The slab's 3 methods with dispersion agree on the sign, and span 0.06 eV, or 12% of r²SCAN+rVV10's value. RPBE, without dispersion, has the same sign as r²SCAN+rVV10.", "zero_point_term_to_add_eV": {"r²SCAN+rVV10": -0.09}}], "rate_constants": {"about": "log₁₀ of rates in s⁻¹ over one saddle at one site, by harmonic transition-state theory. Each takes its method's energies, and r²SCAN+rVV10's quantum vibrations of the atoms that the zero-point terms cover, with those under 50 cm⁻¹ raised to that. The spread is that of the methods with dispersion. It isn't the whole error, since tunnelling, other paths, anharmonic motion and the other atoms' entropy are left out. None is given where a barrier is too low for the theory, or from a molecule that the method binds by under 3kT. They haven't been checked against measurements, and aren't rates of growth or etching.", "tables": [{"of": "From the adsorbed complex over the saddle. The molecule can desorb instead, so this doesn't rank gases by how readily they react. ", "rates": [{"celsius": 25, "log10_per_second": {"r²SCAN+rVV10": -3.7, "HSE06-D3(BJ)": -3.9, "rev-vdW-DF2": -3.0, "RPBE": -1.6, "ωB97M-V on a cluster": -5.9}, "spread_in_decades": 2.9}, {"celsius": 250, "log10_per_second": {"r²SCAN+rVV10": 3.5, "HSE06-D3(BJ)": 3.4, "rev-vdW-DF2": 3.9, "RPBE": 4.7, "ωB97M-V on a cluster": 2.3}, "spread_in_decades": 1.6}, {"celsius": 600, "log10_per_second": {"r²SCAN+rVV10": 7.3, "HSE06-D3(BJ)": 7.3, "rev-vdW-DF2": 7.6, "RPBE": 8.1, "ωB97M-V on a cluster": 6.6}, "spread_in_decades": 1.0}]}, {"of": "Backwards from the path's end over the saddle. The molecule can desorb instead, so this doesn't rank gases by how readily they react.", "rates": [{"celsius": 25, "log10_per_second": {"r²SCAN+rVV10": -22.7, "HSE06-D3(BJ)": -23.6, "rev-vdW-DF2": -17.5, "RPBE": -16.9, "ωB97M-V on a cluster": -24.2}, "spread_in_decades": 6.7}, {"celsius": 250, "log10_per_second": {"r²SCAN+rVV10": -7.7, "HSE06-D3(BJ)": -8.3, "rev-vdW-DF2": -4.8, "RPBE": null, "ωB97M-V on a cluster": -8.6}, "spread_in_decades": 3.8}, {"celsius": 600, "log10_per_second": {"r²SCAN+rVV10": 0.2, "HSE06-D3(BJ)": -0.2, "rev-vdW-DF2": 1.9, "RPBE": null, "ωB97M-V on a cluster": -0.3}, "spread_in_decades": 2.2}]}]}, "notes": ["A separate search over sites and conformers found no product of this equation alone that lies more than 0.05 eV below this path's."], "states": {"about": "All of these are r²SCAN+rVV10's, unless a key names another method. An atom's number is its place in the cell, and a bonded neighbour is any atom within about 1.3 times the sum of the covalent radii, which at a saddle can be a mere contact. Energies count from the surface before the step, with any arriving gas far away. An imaginary wavenumber is from DFT's curvature along a direction that the optimiser's model gave, so its size is roughly a lower limit. Stiff vibrations are the harmonic ones above 1300 cm⁻¹, of the atoms around the reacting bonds alone. A slab's gap and edges are those of the whole thin slab at its k-points, surface states and underside included, so they aren't the material's own. Where a molecule has no bound empty level, its LUMO is a state of its box. The dipole is the whole cell's, and is positive where its positive end is on top. Bader's charges are from VASP's smooth valence density, in basins that critic2 found, and in tests lay up to 0.23 e from those of our DFT code (about 6% of Si's, and 10% of H's). ", "in_order": [{"state": "the surface before the step", "is": "a minimum", "lengths_Å": {"Si79–O80": 1.66}, "stiff_vibrations_per_cm": [3847], "bonded_neighbours_Å": {"Si79": "O94 1.62, O70 1.63, O68 1.65, O80 1.66", "O80": "Si79 1.66, Si75 1.66"}, "bader_charges_e": {"Si79": 3.23, "O80": -1.61}, "gap_eV": {"r²SCAN+rVV10": 5.78, "HSE06-D3(BJ)": 6.89}, "band_edges_from_the_vacuum_eV": {"r²SCAN+rVV10": {"highest_filled": -8.0, "lowest_empty": -2.22}, "HSE06-D3(BJ)": {"highest_filled": -8.95, "lowest_empty": -2.05}}, "dipole_e_Å": -0.42, "angles_deg": {"Si79–O80–Si75": 124}}, {"state": "the first arriving gas", "is": "a molecule of HF", "lengths_Å": {"F96–H97": 0.92}, "stiff_vibrations_per_cm": [4055], "bonded_neighbours_Å": {"F96": "H97 0.92", "H97": "F96 0.92"}, "bader_charges_e": {"F96": -0.77, "H97": 0.77}, "homo_lumo_gap_eV": {"r²SCAN+rVV10": 9.72, "HSE06-D3(BJ)": 10.73}}, {"state": "the second arriving gas", "is": "a molecule of HF", "lengths_Å": {"F98–H99": 0.92}, "stiff_vibrations_per_cm": [4055], "bonded_neighbours_Å": {"F98": "H99 0.92", "H99": "F98 0.92"}, "bader_charges_e": {"F98": -0.77, "H99": 0.77}, "homo_lumo_gap_eV": {"r²SCAN+rVV10": 9.72, "HSE06-D3(BJ)": 10.73}}, {"state": "the adsorbed complex", "is": "a minimum off the path, the lowest that was found with the gas whole, which may lie at another site", "energy_eV": -1.46, "lengths_Å": {"F98–H97": 1.35, "F96–H97": 1.03, "F98–H99": 1.0, "F96–Si71": 1.84, "H99–O94": 1.47}, "stiff_vibrations_per_cm": [2173, 2684, 3808], "bonded_neighbours_Å": {"Si71": "O65 1.69, O78 1.71, O66 1.71, O90 1.74, F96 1.84", "O94": "H95 0.96, Si79 1.68", "F96": "H97 1.03, Si71 1.84", "H97": "F96 1.03", "F98": "H99 1.00", "H99": "F98 1.00"}, "bader_charges_e": {"Si71": 3.25, "O94": -1.45, "F96": -0.82, "H97": 0.8, "F98": -0.79, "H99": 0.77, "sum over the atoms from the gas": -0.04}, "gap_eV": {"r²SCAN+rVV10": 5.34, "HSE06-D3(BJ)": 6.4}, "dipole_e_Å": -0.07, "other_bonds_since_the_reactants": "Si71–F96 formed"}, {"state": "the path's start", "is": "a minimum", "energy_eV": -0.9, "lengths_Å": {"Si79–F96": 3.55, "F98–H97": 1.57, "O80–H99": 1.53, "F96–H97": 0.95, "F98–H99": 0.97, "Si79–O80": 1.72}}, {"state": "the saddle", "is": "a saddle", "energy_eV": -0.42, "lengths_Å": {"Si79–F96": 2.07, "F98–H97": 1.18, "O80–H99": 1.15, "F96–H97": 1.1, "F98–H99": 1.2, "Si79–O80": 1.82}, "angles_deg": {"H97–F96–Si79": 113, "O80–Si79–F96": 79, "F96–H97–F98": 160, "H99–F98–H97": 83, "F98–H99–O80": 165, "Si79–O80–H99": 115}, "imaginary_wavenumber_per_cm": 459, "stiff_vibrations_per_cm": [1377, 1753, 2041, 3854], "bonded_neighbours_Å": {"Si79": "O94 1.62, O70 1.62, O68 1.67, O80 1.82, F96 2.07", "O80": "H99 1.15, Si75 1.72, Si79 1.82", "F96": "H97 1.10, Si79 2.07", "H97": "F96 1.10, F98 1.18", "F98": "H97 1.18, H99 1.20", "H99": "O80 1.15, F98 1.20"}, "bader_charges_e": {"Si79": 3.24, "O80": -1.56, "F96": -0.81, "H97": 0.74, "F98": -0.75, "H99": 0.7}, "gap_eV": {"r²SCAN+rVV10": 5.8, "HSE06-D3(BJ)": 6.9}, "dipole_e_Å": -0.18}, {"state": "the path's end", "is": "a minimum", "energy_eV": -2.62, "lengths_Å": {"Si79–F96": 1.62, "F98–H97": 0.94, "O80–H99": 0.97, "F96–H97": 1.74, "F98–H99": 1.82, "Si79–O80": 3.33}, "stiff_vibrations_per_cm": [3508, 3605, 3744], "bonded_neighbours_Å": {"Si79": "O94 1.60, O70 1.60, O68 1.62, F96 1.62", "O80": "H99 0.97, Si75 1.63", "F96": "Si79 1.62", "H97": "F98 0.94", "F98": "H97 0.94", "H99": "O80 0.97"}, "bader_charges_e": {"Si79": 3.24, "O80": -1.48, "F96": -0.86, "H97": 0.78, "F98": -0.78, "H99": 0.69}, "gap_eV": {"r²SCAN+rVV10": 6.03, "HSE06-D3(BJ)": 7.15}, "dipole_e_Å": -0.38}, {"state": "the surface after the step", "is": "a minimum", "lengths_Å": {"Si79–F96": 1.6, "O80–H99": 0.96, "Si79–O80": 3.31}, "stiff_vibrations_per_cm": [3647, 3831], "bonded_neighbours_Å": {"Si79": "F96 1.60, O70 1.61, O94 1.61, O68 1.63", "O80": "H99 0.96, Si75 1.63", "F96": "Si79 1.60", "H99": "O80 0.96"}, "bader_charges_e": {"Si79": 3.25, "O80": -1.46, "F96": -0.86, "H99": 0.68}, "gap_eV": {"r²SCAN+rVV10": 6.04, "HSE06-D3(BJ)": 7.14}, "band_edges_from_the_vacuum_eV": {"r²SCAN+rVV10": {"highest_filled": -7.78, "lowest_empty": -1.73}, "HSE06-D3(BJ)": {"highest_filled": -8.7, "lowest_empty": -1.56}}, "dipole_e_Å": -0.19}, {"state": "the leaving gas", "is": "a molecule of HF", "lengths_Å": {"F98–H97": 0.92}, "stiff_vibrations_per_cm": [4047], "bonded_neighbours_Å": {"H97": "F98 0.92", "F98": "H97 0.92"}, "bader_charges_e": {"H97": 0.75, "F98": -0.75}, "homo_lumo_gap_eV": {"r²SCAN+rVV10": 9.72, "HSE06-D3(BJ)": 10.72}}]}, "structures": {"about": "Positions in Å of the reacting groups and the atoms that hold them, with the vacuum along +z. The minima and saddles are r²SCAN+rVV10's. The slab is periodic in its plane, so two bonded atoms may be printed a cell apart.", "the path's start": "O68 11.74 6.12 13.33; O70 9.80 6.14 15.12; Si75 13.26 8.58 14.40; Si79 11.40 6.28 14.92; O80 12.12 7.78 15.38; O94 12.19 5.15 15.73; F96 11.97 5.74 18.38; H97 11.89 6.69 18.30; F98 11.73 8.17 17.82; H99 11.89 8.11 16.86", "the saddle": "O68 11.79 6.21 13.46; O70 9.84 5.92 15.02; Si75 13.34 8.61 14.38; Si79 11.44 6.21 15.09; O80 12.25 7.80 15.44; O94 12.42 5.01 15.57; F96 11.01 6.43 17.10; H97 11.14 7.46 17.46; F98 11.43 8.61 17.47; H99 11.90 8.34 16.39", "the path's end": "O68 11.59 6.03 13.19; O70 9.61 5.06 14.73; Si75 13.35 8.73 14.64; Si79 10.85 6.07 14.64; O80 12.81 8.33 16.12; O94 11.82 5.81 15.88; F96 10.22 7.56 14.72; H97 10.03 8.78 15.94; F98 10.32 9.32 16.65; H99 12.07 8.84 16.48"}, "notes_on_the_results": {"doubts": ["The path's start lies 0.56 eV above the adsorbed complex. No path up to it was converged, so a higher saddle may lie there.", "In the adsorbed complex a molecule is bonded to Si71, away from the reacting bond. The gas binds there by 1.46 eV in r²SCAN+rVV10, so much of a barrier that counts from there may be its release."]}, "run_times": ["search for the lowest product with the learned potential PET-MAD and D3(BJ), 2 runs (97 to 99 atoms): 426 to 428 s each on 16 vCPUs (AMD EPYC).", "search for the step's paths with the learned potential PET-MAD and D3(BJ) (99 atoms): 3,639 s on 16 vCPUs (AMD EPYC).", "starts for a second search with the learned potential PET-MAD and D3(BJ) (99 atoms): 428 s on 8 vCPUs (AMD EPYC).", "searches for saddles and their ends with a learned potential, and not DFT (99 atoms): 97 s on one shared H100.", "single points on a second search's paths with the learned potential PET-MAD and D3(BJ) (99 atoms): 290 s on 4 vCPUs (AMD EPYC).", "first guesses at the step's saddles with the learned potential PET-MAD and D3(BJ) (97 atoms): 394 s on 16 vCPUs (AMD EPYC).", "relaxations with a learned potential, and not DFT (97 atoms): 60 s on one shared H100.", "checks of the proposed structures with the learned potential PET-MAD and D3(BJ) (97 atoms): 28 s on 8 vCPUs (AMD EPYC).", "search for adsorbed complexes with the learned potential PET-MAD and D3(BJ), 2 runs (99 atoms): 671 to 892 s each on 16 vCPUs (AMD EPYC, Intel Xeon).", "single points of a molecule or a capped cluster in HSE06-D3(BJ), ωB97M-V, r²SCAN+rVV10, in a triple-zeta basis, in PySCF, 5 runs (21 to 25 atoms): 201 to 255 s each on 16 vCPUs (AMD EPYC, Intel Xeon).", "single points of a molecule or a capped cluster in HSE06-D3(BJ), ωB97M-V, r²SCAN+rVV10, in a triple-zeta basis, in PySCF, 2 runs (2 atoms): 7 to 10 s each on 8 vCPUs (AMD EPYC, Intel Xeon)."]}